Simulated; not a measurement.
{"formula": "Sr2NbN3", "space_group": "C2/c", "property": "point defect", "of": {"defect": "Li on Sr's site", "site": ["Sr", "8f", 0.2414, 0.2017, 0.8578]}, "method": {"name": "HSE06 supercell at one k-point, with the atoms held where r²SCAN left them after a search in PBEsol, and corrected for its size", "program": "VASP 6.6.1, with our DFT code for the band gap and the permittivities, and pydefect 0.10.1 for the correction", "known_error": "Only two deep acceptors' levels were checked, which were 0.06 and 0.13 eV deeper than measured; it binds localised holes less deeply than our study in r²SCAN, by up to 2 eV in the widest gaps."}, "notes": ["VASP then ran HSE06 on six of the defect's structures and on the perfect cell, with the atoms held. Those are the states that were stable in r²SCAN or might become so, and the hybrid hasn't tested any other charge. The valence-band top is the perfect cell's highest level, moved by r²SCAN's step from its k-point to the true top, and the gap of 3.4 eV is HSE06's by our DFT code.", "Only the nearest neighbours are listed, so longer bonds may be left out.", "The remaining notes are on the crystal's structure and ground state.", "The gap in r²SCAN is typically 20 to 30% too narrow, by our tests."], "caution": "Some of these results are doubtful; see the notes after them.", "structure": {"cell": {"a": 6.022, "b": 11.237, "c": 12.567, "beta": 92.53}, "sites": [["Sr", "8f", 0.2301, 0.1157, 0.4227], ["Sr", "8f", 0.2414, 0.2017, 0.8578], ["Nb", "8f", 0.2333, 0.4987, 0.3368], ["N", "4e", 0, 0.5874, 0.25], ["N", "4e", 0, 0.998, 0.25], ["N", "8f", 0.1669, 0.338, 0.3749], ["N", "8f", 0.2097, 0.0929, 0.0406]], "relaxed_in": "r²SCAN", "starting_structure": "a calculated one from the Materials Project"}, "values": {"host_band_gap_eV": 3.36, "stable_charges": null, "transition_levels": [{"charges": "+2/-1", "above_valence_band_eV": null, "below_conduction_band_eV": null}]}, "ground_state": {"method": "r²SCAN", "program": "our DFT code", "energy_above_hull_meV_per_atom": 0, "magnetic_order": "none"}, "notes_on_the_results": {"notes": ["Charges from +3 to −1 were calculated, in a supercell of 72 atoms whose images lie 10.6 Å apart. There, at one mean-value k-point, away from Γ, VASP relaxed 17 defect structures with PBEsol, and then, with r²SCAN, the best at each charge that the defect held. A relaxation stops, often at its first step in the second functional, once it is predicted to gain under 4 meV more in the first or 8 meV in the second, and that gain is counted. One that runs out of steps may have up to 50 meV left. The size correction (after Kumagai and Oba) uses a static permittivity of 13.2 to 16.3 by axis. Of two sites it is on the one that is lowest at a charge of −1, by 0.30 eV in PBEsol. Its other charges were started only there, and on another site its levels may differ.", "The study in r²SCAN has these doubts. The closed shell at a charge of +1 came out unstable beside a stable open one, from whose structure it wasn't started. So a lower form or spin of it may have been missed, and its energy and levels aren't settled. The hybrid ran only on its structures, so a level beside a charge of +1 isn't settled here either.", "As the Fermi level rises through the gap, the defect's charge seems to go from +2 to −1. (+2/−1) isn't settled, and came out 0.58 eV above the valence-band top and 2.78 eV below the conduction-band bottom. It takes more than one electron at once (negative U), and there the charge +1 lies 0.45 eV higher and 0 lies 0.08 eV higher.", "Counting from the valence-band top, the study from r²SCAN's energies, in the same gap, has (+3/+2) at 0.11 eV; (+2/0) at 0.53 eV; (0/−1) at 0.55 eV. That study's energy at a charge of 0 isn't plain r²SCAN's, whose self-interaction tends to spread a carrier. The trapped hole's energy is taken from its orbital, as calculated in the same structure without that carrier. Not all of that study's levels are settled.", "At a charge of −1, it has 3 N at 2.08 to 2.41 Å, where Sr had 6 N at 2.60 to 3.06 Å (of which 3 N are now 3.72 to 3.81 Å away), and lies 0.9 Å off the site. At a charge of +2, with one unpaired electron and 78% of the atoms' spin on two N, it has 3 N at 2.04 to 2.16 Å, where Sr had 6 N at 2.60 to 3.06 Å (of which 3 N are now 3.75 to 3.91 Å away), and lies 0.9 Å off the site, and one N atom has moved 2.0 Å towards the defect's site, and two N have formed a bond of 1.37 Å.", "At a charge of +3, HSE06 leaves a force of 1.8 eV/Å, net of any in the perfect cell, on an atom of a localised state that misses being stable by 0.01 eV, so that state might gain up to some tenths of an eV by relaxing. With self-interaction taken out, the study in r²SCAN traps a hole 0.55 eV from the valence-band top, at a charge of 0. Methods can differ by half an eV or more on such a carrier, even on one structure.", "HSE06 often makes so wide a gap too narrow, by a few tenths of an eV or, in the widest, by over 2 eV, so levels may lie further from one edge or both than is given, and one just inside the true gap may be missed.", "The remaining notes are on the crystal's structure and ground state.", "Learned potentials relaxed some other structures of this formula and put them higher, and DFT didn't calculate them, so one may still be lower."]}, "run_times": {"this_property": ["Our DFT code, r²SCAN single point (24 atoms, 24 k-points): 12 s on 4 vCPUs (AMD EPYC).", "Our DFT code, HSE06 single point with band energies (24 atoms, 24 k-points, bands at 6 k-points): 3.8 min on 16 vCPUs (AMD EPYC).", "Our DFT code, r²SCAN single point with band energies (24 atoms, 50 k-points, bands at 4 k-points): 10 s on 16 vCPUs (AMD EPYC).", "Our DFT code, r²SCAN DFPT Γ-point phonons, permittivity and Born charges with their ground state (24 atoms, 40 k-points, further k-points of its own for the field's response): 2.0 min on 16 vCPUs (AMD EPYC).", "pydefect, finite-size charge corrections, 30 runs: 2 to 5 s each on 4 vCPUs (AMD EPYC), summing to 83 s.", "Its runs, timed or not, include those on the perfect crystal, and the semilocal search for the defect's structures."]}}